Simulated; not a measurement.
{"material": "amorphous Ge₂₉Sb₇Te₆₄", "nominal_atomic_percent": {"Ge": 29.0, "Sb": 7.0, "Te": 64.0}, "how_its_cells_were_made": "A learned potential (a NEP) cooled 6 melts of about 100 atoms (starting temperature 1200 K) at 0.7 to 6.3 K/ps, under 0.3 GPa, and another, PET-MAD, annealed them. VASP, in r²SCAN+rVV10 without spin, then relaxed each glass's atoms and volume at 0 K. The melts were cooled under a load, which was chosen to bring six trial glasses near their measured densities. So fast a quench leaves more disorder than a real glass has, and the composition may really crystallise or unmix.", "remarks": ["Some of these results are doubtful; see the notes after them."], "cell": "Number 3 of 5. One cell's values scatter about the glass's.", "atoms_in_the_cell": {"Ge": 29, "Sb": 8, "Te": 65}, "structure": {"method": "A learned potential's quench, last relaxed in r²SCAN+rVV10 by our DFT code.", "cubic_cell_side_angstrom": 15.186, "positions_angstrom": {"Ge": [[8.43, 3.7, 8.73], [3.21, 0.1, 6.55], [5.78, 2.42, 5.98], [2.84, 0.92, 2.73], [6.82, 11.62, 5.24], [12.24, 14.42, 11.66], [12.35, 11.84, 8.92], [12.29, 5.27, 12.6], [4.24, 5.27, 9.2], [3.21, 10.37, 1.42], [0.66, 6.67, 12.73], [5.75, 10.18, 13.24], [7.76, 7.96, 0.92], [10.22, 4.59, 1.75], [6.16, 13.55, 12.58], [12.35, 13.26, 2.29], [11.64, 4.83, 5.14], [1.15, 7.23, 3.02], [5.41, 1.01, 9.36], [6.11, 10.31, 8.99], [2.96, 9.85, 5.13], [12.32, 6.58, 7.91], [15.12, 9.33, 2.47], [13.55, 8.27, 10.87], [1.21, 8.19, 8.64], [11.06, 0.97, 4.34], [7.65, 8.85, 12.37], [9.45, 9.0, 8.83], [3.78, 4.73, 3.01]], "Sb": [[1.53, 14.39, 10.08], [14.21, 14.62, 6.86], [6.95, 2.3, 2.13], [13.71, 1.02, 14.5], [9.97, 14.1, 5.79], [8.49, 1.51, 12.11], [15.12, 3.33, 1.95], [1.01, 13.4, 14.95]], "Te": [[1.11, 8.98, 11.19], [3.21, 5.3, 11.69], [6.41, 3.32, 10.56], [10.82, 7.18, 5.84], [15.16, 6.13, 5.08], [4.34, 11.98, 4.44], [3.62, 12.93, 0.55], [1.4, 3.2, 11.47], [0.57, 10.7, 4.56], [1.88, 3.06, 4.16], [5.39, 0.52, 13.88], [8.34, 13.15, 3.71], [7.28, 9.08, 4.73], [3.59, 2.55, 7.5], [10.36, 2.45, 10.24], [14.04, 1.12, 11.72], [12.32, 12.73, 4.86], [7.22, 6.57, 11.31], [9.65, 3.28, 4.29], [4.36, 2.75, 1.15], [9.48, 8.38, 14.16], [13.27, 5.43, 3.08], [3.81, 13.62, 8.48], [12.03, 10.63, 11.29], [7.53, 14.49, 10.55], [10.92, 0.24, 1.84], [7.4, 15.12, 0.59], [2.99, 9.95, 7.76], [8.43, 10.68, 10.64], [10.79, 7.06, 10.06], [0.46, 1.3, 8.51], [7.33, 8.18, 7.56], [5.89, 6.31, 0.09], [5.03, 0.28, 4.6], [1.8, 5.83, 7.88], [6.09, 4.56, 4.57], [7.14, 12.52, 7.61], [7.99, 4.12, 0.18], [7.35, 11.98, 14.33], [3.41, 0.99, 11.41], [10.81, 10.52, 7.2], [13.26, 7.6, 13.62], [12.9, 4.03, 7.26], [3.61, 7.64, 3.83], [14.84, 14.03, 2.2], [7.82, 1.42, 7.29], [14.86, 12.02, 8.29], [10.36, 14.74, 13.41], [1.37, 1.2, 14.93], [12.48, 9.27, 2.68], [13.46, 1.75, 4.96], [11.37, 14.27, 9.19], [9.32, 6.93, 2.7], [0.68, 10.18, 0.13], [13.95, 8.69, 7.82], [4.88, 7.7, 10.36], [1.29, 14.36, 5.1], [14.42, 5.21, 10.87], [13.81, 12.43, 12.36], [4.06, 8.67, 14.52], [6.72, 10.09, 1.97], [12.95, 3.71, 14.82], [11.72, 11.14, 0.87], [4.49, 11.8, 11.55], [1.26, 5.63, 0.89]]}}, "density": {"method": "The volume that VASP's r²SCAN+rVV10 gave after the learned potential's quench.", "known_error": "It was about 4% under the measured density in 32 chalcogenide glasses and films.", "g_per_cm3": 5.39}, "thermal_conductivity": {"method": "Calculated by the harmonic theory of Allen and Feldman, in r²SCAN+rVV10 without spin, by our plane-wave PAW DFT code. That relaxed the cell's atoms again at its volume, to 0.003 eV/Å, and found its force constants by perturbation theory, at 300 eV and Γ. They were interpolated to 4×4×4 wavevectors. The long-ranged forces of the Born charges are left out in this cell, where the filled and empty levels at that k-point, which may be a defect's, lie within 0.5 eV, and the levels there are smeared by 0.05 eV. A mode's diffusivity sums its couplings to the others by the heat flux, and we gave that sum's delta function a Gaussian's standard deviation of 0.28 meV, which is four spacings of the lower half of the modes. The modes have Bose–Einstein statistics, and the structure is frozen at every temperature. Anharmonicity, the long free paths of sound waves, any electrons' heat and a film's interfaces are left out.", "known_error": "It usually reads low, and it failed its check on changes. For about 35 chalcogenide glasses and films at room temperature, it gave a median of about 0.75 of the measured value, and 0.6 to 1.15 for eight in ten. Most bulk selenides read about 0.7, as did Ge₂Sb₂Te₅, the best-measured film, while one laboratory's films and two Te-rich glasses mostly read high. It followed the changes among bulk Ge–Ga–Se glasses, but among like tellurides it did worse than assuming none. Other temperatures are unchecked, and many such glasses soften or crystallise below 600 K.", "at_300_k_w_per_m_k": 0.134, "along_x_y_and_z_at_300_k_w_per_m_k": [0.128, 0.148, 0.127], "by_temperature_w_per_m_k": {"100 K": 0.127, "150 K": 0.131, "200 K": 0.133, "250 K": 0.134, "300 K": 0.134, "400 K": 0.135, "500 K": 0.135, "600 K": 0.135}}, "notes_on_the_results": {"remarks": ["3 of the 6 melts showed Bragg peaks at first, and ended amorphous only when cooled again, faster.", "1 of the 6 melts ended with crystallites or stacked layers, and is left out."]}, "run_times": ["r²SCAN+rVV10 relaxation, perturbation theory and Allen–Feldman sums in our DFT code (102 atoms): 2,949 s on 16 vCPUs (AMD EPYC)."]}